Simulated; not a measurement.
{"formula": "NiCr11S16", "space_group": "P-1", "property": "Bader charges", "method": {"name": "r²SCAN, with Bader's analysis of the density", "program": "our DFT code", "known_error": "In our tests on over 100 crystals, our DFT code's and VASP's mean charges of an element differed by 0.01 e in the median, and by about 0.3 e at most, in perchlorates, where our DFT code's match a calculation with all the electrons."}, "notes": ["Sites are numbered by element in the order of the structure's list, and are given only where an element's atoms differ by 0.05 e or more.", "A Bader charge is not an oxidation state: in a salt it's usually smaller, and in an alloy it also counts how the atoms share the space.", "Our own script averages the atoms' charges, and gives any maximum of the density on a bond between two like atoms of a non-metal or metalloid to those atoms.", "Electrons between the atoms, as in an electride, count as an atom's unless the density has a maximum there.", "The remaining notes are on the crystal's structure and ground state.", "Without a U, r²SCAN can turn an insulating sulfide or selenide with moments into a metal, as r²SCAN did GaV₄S₈ in our tests, though most such metals had no gap in HSE06 either.", "r²SCAN can give a metal moments that are too large, or that the real one lacks, and can choose the wrong order.", "r²SCAN's large moments on Cr made several metals' volumes over 5% too large in our tests."], "caution": "The crystal's structure or ground state is in some doubt; see the notes after the results.", "values": {"mean_charges_e": {"Ni": 0.79, "Cr": 1.35, "S": -0.98}, "charges_of_unlike_sites_e": {"Cr1": 1.31, "Cr2": 1.37, "Cr3": 1.38, "Cr4": 1.32, "Cr5": 1.37, "Cr6": 1.37, "S1": -1.0, "S2": -0.95, "S3": -0.9, "S4": -1.0, "S5": -0.95, "S6": -1.05, "S7": -0.94, "S8": -1.06}, "mean_basin_volumes_Å3": {"Ni": 10.6, "Cr": 9.8, "S": 22.0}}, "structure": {"cell": {"a": 6.958, "b": 8.177, "c": 8.278, "alpha": 93.2, "beta": 91.05, "gamma": 90.55}, "sites": [["Ni", "1a", 0, 0, 0], ["Cr", "1h", 0.5, 0.5, 0.5], ["Cr", "2i", 0.0107, 0.7499, 0.7325], ["Cr", "2i", 0.2404, 0.0027, 0.5156], ["Cr", "2i", 0.2463, 0.7524, 0.2488], ["Cr", "2i", 0.2591, 0.4898, 0.9817], ["Cr", "2i", 0.4859, 0.7669, 0.767], ["S", "2i", 0.0095, 0.7028, 0.0283], ["S", "2i", 0.0014, 0.7973, 0.4541], ["S", "2i", 0.2409, 0.9613, 0.796], ["S", "2i", 0.2419, 0.0459, 0.2198], ["S", "2i", 0.2556, 0.5498, 0.7055], ["S", "2i", 0.2591, 0.4492, 0.2783], ["S", "2i", 0.4916, 0.7055, 0.0425], ["S", "2i", 0.4933, 0.8003, 0.4694]], "relaxed_in": "r²SCAN", "starting_structure": "a calculated one from the Materials Project"}, "ground_state": {"method": "r²SCAN", "program": "our DFT code", "energy_above_hull_meV_per_atom": 12, "magnetic_order": "ferrimagnetic", "kind_of_order_is_decided_in_this_method": false}, "notes_on_the_results": {"notes": ["The remaining notes are on the crystal's structure and ground state.", "The magnetic order is undecided, since the lowest states are too close to rank with confidence.", "The ground state's Fermi level lies about 0.6 eV above a gap of about 0.3 eV, with 3 electrons between them for every 28 atoms."]}, "run_times": {"this_property": ["Our DFT code, r²SCAN single point with Bader charges (28 atoms, 180 k-points, spin-polarised): 2.6 min on 16 vCPUs (AMD EPYC)."]}}